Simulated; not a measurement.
{"formula": "Sr2(VO)3(SeO3)5", "space_group": "Pnma", "property": "the gap and the moments in a hybrid functional", "method": {"name": "a hybrid functional, starting from the crystal as relaxed in r²SCAN+U (U = 1 eV on V)", "program": "dft", "settings": {"hybrid": "B3LYP"}, "run_in": "B3LYP", "as_run": ["The DFT code calculated the crystal as relaxed in r²SCAN+U, with no atom moved and in its magnetic order, in B3LYP, which has 20% exact exchange at every range, with parameters fitted to molecules."], "in_general": "Bands and any moments are made self-consistent in the hybrid from the ground state's magnetic order, with atoms held and without spin–orbit coupling. The less a crystal screens, the more exact exchange it needs. In our tests against 125 nonmagnetic solids' measured gaps, HSE06 was mostly nearer where PBE0 gave under 5 eV, which averaged 0.5 too wide. PBE0 was nearer above. Beyond 6.5 eV both fell short. The DFT code gives the levels and the moments, and our own scripts find the band edges among them."}, "notes": ["The DFT code calculated the crystal as relaxed in r²SCAN+U, with no atom moved and in its magnetic order, in B3LYP, which has 20% exact exchange at every range, with parameters fitted to molecules."], "values": {"band_gap_by_B3LYP_in_eV": 4.12}, "structure": {"cell": {"a": 16.825, "b": 10.676, "c": 9.076}, "sites": [["Sr", "4c", 0.1906, 0.25, 0.1056], ["Sr", "4c", 0.2811, 0.25, 0.6421], ["V", "4c", 0.4781, 0.25, 0.5213], ["V", "8d", 0.1591, 0.5072, 0.4666], ["Se", "4c", 0.0615, 0.25, 0.5993], ["Se", "8d", 0.0476, 0.0193, 0.1816], ["Se", "8d", 0.1844, 0.5205, 0.8189], ["O", "4c", 0.0418, 0.25, 0.7785], ["O", "4c", 0.432, 0.25, 0.366], ["O", "8d", 0.0598, 0.1151, 0.0296], ["O", "8d", 0.086, 0.6028, 0.4551], ["O", "8d", 0.0913, 0.6151, 0.1174], ["O", "8d", 0.1231, 0.0855, 0.2795], ["O", "8d", 0.1311, 0.13, 0.5996], ["O", "8d", 0.2164, 0.5667, 0.646], ["O", "8d", 0.2395, 0.62, 0.9191], ["O", "8d", 0.248, 0.1052, 0.8581]], "relaxed_in": "r²SCAN+U (U = 1 eV on V)", "starting_structure": "a measured one from the Crystallography Open Database"}, "notes_on_the_results": {"notes": ["Band gap (B3LYP): 4.12 eV, direct, at Γ. The valence bands are as high at a point near k = (0, 0, 0.33), to within 0.01 eV. r²SCAN+U's own gap is 2.42 eV, and direct. Here k is in the reciprocal axes of the conventional cell.", "Moments in B3LYP: V1 0.71 (0.72 before), V2 0.70 (0.71 before) μB, with a net moment of 0.00 μB per formula unit."]}, "run_times": {"this_calculation": ["B3LYP single point with band energies (112 atoms, 4 k-points, bands at 2 k-points, spin-polarised): 6.7 min on 32 vCPUs (AMD EPYC)."]}}